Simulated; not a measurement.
{"fragment": "TiCp2", "formula": "TiC10H10", "abbreviations": {"Cp": "cyclopentadienyl, C5H5"}, "face": "C54-TiSi₂(131)", "about": "Part of a network of reactions for the thermal atomic layer deposition of TiSi2 on itself. The slab was cut from the crystal at rev-vdW-DF2's lattice (a = 4.805, b = 8.267, c = 8.541 Å), and is 7.5 Å thick, with its lowest 50% of atoms held and Si and Ti outermost. In rev-vdW-DF2 its surface energy is 10% above that of the lowest face that was tried, (111), at chemical potentials midway between those of the film's equilibria with its two neighbouring solids. In rev-vdW-DF2's tests of this slab with Cl, CO and an adatom, a finer k-mesh than the energies' moved an energy of adsorption by up to 0.01 eV (0.8%), a wider cell (where the site was the same) by 0.008 eV (0.5%), and more held layers by 0.01 eV (0.7%), where the percentages are of those energies' mean size. By rev-vdW-DF2's static energies this ending would take up more Si even at the film's Si-poor limit, so a lone fragment here binds to a face that would probably be partly covered. The film is taken to be this form of the crystal, though it may grow in another, or be amorphous.", "method": "Plane-wave PAW DFT. rev-vdW-DF2 made the structures and vibrations, from starts that learned potentials proposed, and r²SCAN+rVV10, optB88-vdW and RPBE are single points on those structures. optB88-vdW is close kin to rev-vdW-DF2, so their agreement shows little, and RPBE has no dispersion, so it binds large fragments too weakly. A star marks what is adsorbed. Each fragment is alone in its cell on a clean face, where a film that grows is crowded and rough. Energies are electronic, with no zero-point energy unless they say so. The slab is Ti40Si80, with its lowest 60 atoms held, in a cell of 1.84 nm² by 25 Å, with a dipole correction. Its k-mesh is 2×2 shifted for structures and 3×3 for energies, which are extrapolated from a Gaussian smearing of 0.2 eV. Each energy had a search for lower electronic states. rev-vdW-DF2's also tested for a magnet, and the other methods have spin only where it found one. Free molecules and solids were relaxed in rev-vdW-DF2 too, in cells and meshes of their own, and each method has one cutoff for them and the slab. Atoms count as bonded within 1.22 times the sum of their covalent radii plus 0.1 Å, and hollows of different stacking aren't told apart. Wavenumbers are with the slab held still, so by the reduced mass the stretch of a bond to one of its atoms is too low, by up to about half where that atom is much the lighter.", "search": "The learned potential PET-MAD relaxed 112 starts, which were made by docking it at random sites. It then tried 96 changes to the lowest. Another learned potential relaxed 144 more starts. DFT relaxed 2 of the proposed structures.", "known_errors": ["Against 9 binding energies of H, O and small molecules on Ru, Rh and Ir, derived from measurements, the mean absolute error was 0.33 eV (29% of the mean size) in rev-vdW-DF2, 0.49 (43%) in r²SCAN+rVV10, 0.33 (29%) in optB88-vdW and 0.29 (25%) in RPBE. In rev-vdW-DF2, all of them were too strong. RPBE's error is mostly that of NH₃ and two alkanes, which it binds too weakly or not at all. In rev-vdW-DF2, 7 differences between them of over 0.2 eV (0.61 on average) were 25% off, and 100% had the right sign. So rev-vdW-DF2 missed our pass mark (0.2 eV and 25%, with differences under 50% off and 85% right in sign). Trends between faces are barely tested. No measured case had a halogen, a precursor or a large ligand, or was on Mo or a compound.", "In all 26 whole reactions that were checked against tabulated enthalpies (of metal halides, carbonyls and RuO₄), all four methods put the way from the gaseous precursor to the film too far uphill, by a mean 1.6 to 1.9 eV a molecule (47% to 57% of the mean size). Their spread doesn't show this error, and how it's shared among the steps is unknown.", "A random 75 early fragments were searched again, about three times as hard and from another seed. In rev-vdW-DF2 that found a state over 0.1 eV lower (3% of a mean formation energy) in 6 of them, by at most 0.8 eV. The larger ones among them had had about 50 to 65 starts on PET-MAD, where later ones have 112."], "first_starts_that_became_something_else_on_PET-MAD": {"TiH(cyclo[CCHCHCHCH])(Cp)*": 3}, "formation_energy_eV": {"reaction": "Ti(solid) + 10 CH4(g) → TiCp2* + 15 H2(g)", "rev-vdW-DF2": 7.4, "r²SCAN+rVV10": 8.65, "optB88-vdW": 7.36, "RPBE": 10.6, "range": "3.24 eV, 38% of their mean size (1.29 eV without RPBE)", "signs": "agree"}, "in_rev-vdW-DF2": {"bonded": "Ti to 3 Si and 2 Ti; C to 1 Ti (×6); H to 1 Ti", "bonds_to_the_slab_Å": {"Ti1–Si(s)": [2.53, 2.59, 2.9], "Ti1–Ti(s)": [2.92, 3.15], "C2–Ti(s)": [2.44], "C4–Ti(s)": [2.42], "C6–Ti(s)": [2.4], "C8–Ti(s)": [2.4], "C10–Ti(s)": [2.4], "C14–Ti(s)": [2.42], "H15–Ti(s)": [2.09]}, "own_bonds_Å": {"C2–C4": 1.41, "Ti1–C6": 2.48, "C4–C6": 1.43, "C6–C8": 1.44, "C2–C10": 1.42, "C8–C10": 1.42, "Ti1–C12": 2.37, "Ti1–C14": 2.31, "C12–C14": 1.44, "Ti1–C16": 2.39, "C14–C16": 1.44, "Ti1–C18": 2.41, "C16–C18": 1.41, "Ti1–C20": 2.4, "C12–C20": 1.41, "C18–C20": 1.43}, "bader_charge_e": 0.04, "bader_charges_e": {"Ti1": 1.28, "C2": -0.12, "C4": -0.13, "C6": -0.28, "C8": -0.2, "C10": -0.14, "C12": -0.15, "C14": -0.3, "C16": -0.12, "C18": -0.14, "C20": -0.13}, "work_function_eV": {"clean": 4.37, "with_it": 3.85}, "d_band_centre_of_the_bonded_atoms_when_clean_eV": 0.96, "largest_move_of_a_slab_atom_Å": 0.44, "wavenumbers_cm-1": "72 87 92 108 126 156 167 176 209 231 270 288 290 310 333 565 576 583 595 735 739 775 784 791 803 811 813 826 847 854 874 887 936 977 980 1003 1035 1039 1049 1056 1073 1103 1108 1223 1228 1325 1332 1349 1364 1395 1403 1406 1417 2698 2988 3105 3118 3125 3128 3136 3140 3141 3142", "poses_and_their_eV_above_it_on_the_structures_mesh": [["Ti to 3 Si and 2 Ti; C to 1 Ti (×6); H to 1 Ti", 0.0], ["Ti to 3 Si and 2 Ti; C to 1 Ti (×6); H to 1 Ti", 0.03]], "structure_Å": "Ti1 0.00 0.00 1.65; C2 0.38 -4.46 2.17; H3 0.35 -5.54 2.06; C4 -0.74 -3.61 2.36; H5 -1.77 -3.92 2.45; C6 -0.25 -2.29 2.59; H7 -0.89 -1.51 3.03; C8 1.19 -2.33 2.54; H9 1.90 -1.54 2.78; C10 1.56 -3.67 2.26; H11 2.58 -4.04 2.21; C12 1.56 1.11 3.04; H13 2.62 0.93 2.92; C14 0.79 2.07 2.29; H15 1.23 2.96 1.76; C16 -0.56 2.03 2.78; H17 -1.36 2.68 2.46; C18 -0.63 1.01 3.75; H19 -1.53 0.70 4.28; C20 0.67 0.45 3.92; H21 0.93 -0.36 4.60; Si(s) 1.35 -0.52 -0.49; Si(s) -1.56 -1.27 -0.44; Si(s) -1.54 1.20 0.04; Ti(s) 1.21 2.00 -0.09; Ti(s) 0.37 -2.84 0.35"}, "notes_on_the_results": {"doubts": ["It has a ring that lies on the slab, and holds its Ti by only one carbon, so it's well on the way to splitting."]}, "run_times": ["a search for a fragment's poses with the learned potential PET-MAD (141 atoms): 1,893 s on 16 vCPUs (Intel Xeon).", "relaxations with a learned potential, and not DFT (141 atoms): 31 s on one shared H100.", "rev-vdW-DF2 relaxation of a slab, 3 runs (120 to 141 atoms): 102 to 795 s each on 16 vCPUs (AMD EPYC, Intel Xeon).", "rev-vdW-DF2 single point on a slab, with a search for lower electronic states, 3 runs (120 to 141 atoms): 82 to 1,276 s each on 16 vCPUs (AMD EPYC, Intel Xeon).", "r²SCAN+rVV10 single point on a slab, with a search for lower electronic states, 2 runs (120 to 141 atoms): 370 to 947 s each on 16 vCPUs (AMD EPYC, Intel Xeon).", "optB88-vdW single point on a slab, with a search for lower electronic states, 2 runs (120 to 141 atoms): 112 to 191 s each on 16 vCPUs (AMD EPYC, Intel Xeon).", "RPBE single point on a slab, with a search for lower electronic states, 2 runs (120 to 141 atoms): 67 to 73 s each on 16 vCPUs (AMD EPYC).", "rev-vdW-DF2 force constants of an adsorbate by finite differences in the DFT code, 4 runs (141 atoms): 994 to 3,147 s each on 16 vCPUs (Intel Xeon)."]}